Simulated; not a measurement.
{"material": "amorphous Sn₆₇Ga₂₈Si₅ oxide", "family": "amorphous oxide semiconductors", "design": {"base": "Sn", "second": "Ga", "second_percent": 28, "third": "Si", "third_percent": 5, "fourth": null, "fourth_percent": 0}, "nominal_atomic_percent": {"Ga": 9.79, "O": 65.03, "Si": 1.75, "Sn": 23.43}, "method": "One cell of this glass, which learned potentials quenched from the melt and DFT then relaxed. One cell's values scatter about the glass's. Springs kept the hot anions from pairing. So fast a quench leaves more disorder than a real glass has, and the composition may really crystallise or unmix. VASP then calculated the cells in r²SCAN+rVV10 at one k-point, without spin. A cell counts as relaxed if no force is over 0.15 eV/Å. A learned potential proposes how the ions follow a strain or a field, and directions in which it slides are pinned. That can leave one cell's modulus a fifth too high. The moduli are Voigt's averages, an upper bound. Neighbours are counted within 1.32 times the cation's usual distance to its three nearest anions, and their means are over the cations. The mean bond length averages each kind of bond's median. The formation energy is from the elements' crystals and molecules, whose runs had their own cutoff and k-meshes, with no correction. The electrons' responses are plain r²SCAN's. ε∞ is from our DFT code, by perturbation theory on a 3×3×3 mesh, with the cells as VASP had relaxed them. The ions' part of κ is VASP's, with Born charges from a finite field at one k-point. The spectrum is VASP's, of independent electrons on a 3×3×3 mesh, with the empty bands raised by HSE06's shift. Tauc's line is fitted where α is 30,000 to 200,000 per cm, and no gap is given where it ends well below the cells' lowest transitions. The index is at 633 nm, from our DFT code's ε∞, with that spectrum's dispersion.", "check_against_measurements": {"summary": "Against measurements on dense films and bulk glasses of oxides and oxynitrides, this method's mean error, and its root-mean-square error in a change, were: density 1% low and 5% (45 cases); Young's modulus 18% low and 21% (29 cases); index 1% high and 3% (34 cases); dielectric constant κ 3% low and 37% (76 cases); Tauc gap 13% low and 23% (31 cases, and 1 with no value). Over amorphous materials of all sorts, they were 1% high and 2% for 50 bond lengths, and 1% high and 13% for 53 coordination numbers. No formation energy or thermal conductivity was compared. Those cases had ε∞ from VASP's finite field at one k-point, so the index and κ with our DFT code's ε∞ haven't been compared with measurements.", "properties": {"density": {"bar": "met", "least_change_taken_as_resolved": "12%"}, "Young's modulus": {"bar": "missed, with an error in a change of 21% (23% among films), against a bar of 11% and 64% for predicting no change", "least_change_taken_as_resolved": "26%"}, "refractive index": {"bar": "missed, with an error in a change of 4.1% among films, against a bar of 3.5% and 19% for predicting no change", "least_change_taken_as_resolved": "7%"}, "dielectric constant κ": {"bar": "missed, with an error in a change of 37% (45% among films), against a bar of 15% and 90% for predicting no change", "least_change_taken_as_resolved": "57%"}, "mean bond length": {"bar": "missed, with an error in a change of 2.7% among films, against a bar of 2% and 22% for predicting no change", "least_change_taken_as_resolved": "4%"}, "mean coordination number": {"bar": "missed, with an error in a change of 13% (15% among films), against a bar of 10% and 69% for predicting no change", "least_change_taken_as_resolved": "17%"}}}, "atoms_in_the_cell": {"Ga": 10, "O": 65, "Si": 2, "Sn": 23}, "density_g_per_cm3": 6.021, "youngs_modulus_gpa": 124.116, "mean_coordination": 5.571, "mean_bond_length_angstrom": 2.014, "formation_energy_ev_per_atom": -1.859, "static_dielectric_constant": 13.102, "refractive_index": 2.047, "bulk_modulus_gpa": 118.826, "shear_modulus_gpa": 46.804, "electronic_dielectric_constant": 4.014, "hse06_gap_between_levels_at_gamma_ev": 2.507, "failures": [], "structure_from_the_learned_potential": {"cubic_cell_side_angstrom": 10.787, "positions_angstrom": {"Ga": [[5.228, 2.074, 0.749], [7.978, 2.672, 1.225], [8.585, 5.281, 3.142], [6.251, 7.551, 6.128], [8.877, 2.044, 3.948], [8.908, 8.589, 7.508], [2.988, 8.143, 7.865], [4.354, 9.744, 5.377], [10.768, 4.553, 5.121], [1.473, 2.159, 4.523]], "O": [[2.873, 10.271, 4.471], [2.354, 8.071, 5.949], [0.228, 9.558, 3.881], [10.607, 6.03, 9.558], [7.029, 5.786, 2.222], [9.081, 9.717, 2.263], [8.334, 9.864, 10.489], [1.422, 1.214, 2.807], [10.753, 0.434, 0.076], [7.083, 7.223, 10.636], [10.029, 7.65, 0.767], [4.241, 9.242, 1.872], [9.364, 7.153, 3.282], [7.892, 4.17, 7.636], [9.963, 8.509, 8.966], [0.828, 6.019, 4.422], [4.843, 8.043, 4.759], [5.365, 3.808, 7.21], [6.134, 1.352, 7.394], [4.792, 6.839, 1.225], [10.213, 5.002, 2.188], [2.175, 7.577, 2.851], [3.946, 8.327, 9.699], [8.028, 3.437, 2.936], [3.393, 5.214, 5.92], [7.87, 2.321, 5.542], [9.682, 1.567, 2.244], [5.168, 2.073, 9.673], [7.078, 3.85, 10.595], [8.747, 0.222, 4.594], [7.369, 9.018, 5.547], [3.33, 2.323, 4.567], [7.021, 8.457, 2.781], [8.143, 1.533, 9.385], [5.516, 0.411, 5.096], [10.014, 8.734, 6.046], [4.89, 3.872, 1.336], [2.457, 6.384, 8.493], [9.505, 3.277, 0.438], [5.281, 5.673, 9.397], [6.13, 10.124, 9.305], [10.556, 2.974, 4.067], [1.222, 3.178, 0.131], [1.726, 9.808, 1.348], [2.778, 3.801, 8.665], [3.105, 0.262, 9.967], [4.147, 5.689, 3.457], [1.972, 3.85, 2.972], [0.999, 0.964, 5.9], [4.334, 9.658, 7.236], [8.258, 10.367, 7.777], [5.636, 3.45, 4.544], [3.42, 1.549, 7.253], [1.665, 9.514, 7.798], [7.312, 7.636, 7.753], [6.62, 6.124, 5.029], [1.279, 3.575, 5.952], [6.808, 1.332, 1.178], [4.819, 7.169, 7.374], [4.045, 1.646, 2.084], [8.972, 4.974, 5.008], [0.164, 3.576, 8.515], [0.537, 1.029, 8.524], [1.824, 6.149, 0.711], [1.355, 8.321, 10.187]], "Si": [[7.688, 10.711, 9.326], [10.677, 7.548, 10.018]], "Sn": [[4.51, 0.404, 8.605], [3.973, 3.646, 3.128], [5.646, 7.053, 3.118], [0.434, 6.691, 2.409], [4.786, 2.223, 5.906], [3.048, 7.912, 0.844], [3.971, 5.236, 7.79], [0.342, 3.181, 1.95], [5.801, 7.745, 9.154], [1.104, 9.725, 5.739], [1.319, 10.288, 9.658], [8.111, 8.459, 1.081], [5.994, 5.381, 0.486], [1.585, 2.438, 7.524], [6.73, 3.04, 8.744], [7.359, 0.334, 6.025], [3.116, 10.742, 2.507], [2.764, 6.581, 4.671], [0.015, 10.66, 2.083], [10.286, 2.19, 9.819], [7.183, 4.278, 5.764], [8.991, 8.964, 4.188], [1.425, 4.915, 9.755]]}}, "structure_relaxed_by_dft": {"cubic_cell_side_angstrom": 10.765, "positions_angstrom": {"Ga": [[5.223, 2.067, 0.752], [7.97, 2.644, 1.243], [8.577, 5.28, 3.141], [6.235, 7.537, 6.112], [8.867, 2.041, 3.955], [8.901, 8.575, 7.51], [2.987, 8.123, 7.845], [4.347, 9.728, 5.353], [10.757, 4.556, 5.131], [1.462, 2.141, 4.525]], "O": [[2.858, 10.263, 4.454], [2.354, 8.058, 5.93], [0.228, 9.534, 3.869], [10.574, 6.024, 9.511], [7.03, 5.785, 2.203], [9.052, 9.7, 2.262], [8.313, 9.824, 10.463], [1.41, 1.229, 2.791], [10.711, 0.429, 0.081], [7.08, 7.201, 10.607], [10.017, 7.635, 0.766], [4.237, 9.224, 1.848], [9.352, 7.145, 3.281], [7.857, 4.199, 7.629], [9.991, 8.541, 8.953], [0.839, 6.02, 4.42], [4.821, 8.02, 4.737], [5.335, 3.787, 7.201], [6.115, 1.341, 7.382], [4.784, 6.819, 1.215], [10.204, 4.992, 2.186], [2.191, 7.565, 2.839], [3.948, 8.313, 9.676], [8.004, 3.436, 2.949], [3.405, 5.194, 5.899], [7.872, 2.319, 5.564], [9.645, 1.565, 2.24], [5.145, 2.062, 9.654], [7.064, 3.832, 10.572], [8.739, 0.22, 4.598], [7.342, 9.01, 5.539], [3.317, 2.325, 4.559], [6.998, 8.449, 2.777], [8.121, 1.535, 9.365], [5.513, 0.417, 5.065], [9.994, 8.707, 6.038], [4.894, 3.87, 1.336], [2.438, 6.367, 8.463], [9.487, 3.285, 0.438], [5.269, 5.658, 9.374], [6.108, 10.096, 9.29], [10.54, 2.978, 4.062], [1.22, 3.162, 0.123], [1.708, 9.782, 1.348], [2.771, 3.781, 8.659], [3.059, 0.274, 9.945], [4.151, 5.671, 3.448], [1.979, 3.881, 2.941], [0.97, 0.953, 5.894], [4.347, 9.636, 7.217], [8.24, 10.353, 7.764], [5.631, 3.436, 4.533], [3.399, 1.533, 7.237], [1.678, 9.51, 7.775], [7.311, 7.614, 7.741], [6.615, 6.114, 5.004], [1.291, 3.567, 5.952], [6.796, 1.298, 1.188], [4.81, 7.149, 7.354], [4.029, 1.645, 2.081], [8.959, 4.972, 5.014], [0.145, 3.569, 8.493], [0.5, 1.012, 8.498], [1.821, 6.119, 0.706], [1.378, 8.288, 10.167]], "Si": [[7.664, 10.689, 9.314], [10.667, 7.534, 9.998]], "Sn": [[4.481, 0.396, 8.595], [3.966, 3.641, 3.121], [5.642, 7.033, 3.108], [0.448, 6.678, 2.407], [4.772, 2.209, 5.893], [3.051, 7.883, 0.832], [3.957, 5.217, 7.776], [0.355, 3.173, 1.947], [5.799, 7.735, 9.13], [1.1, 9.699, 5.725], [1.282, 10.252, 9.63], [8.095, 8.431, 1.085], [5.996, 5.37, 0.477], [1.57, 2.418, 7.519], [6.703, 3.043, 8.724], [7.342, 0.339, 6.017], [3.107, 10.716, 2.486], [2.778, 6.572, 4.657], [0.008, 10.64, 2.08], [10.24, 2.179, 9.798], [7.168, 4.27, 5.746], [8.966, 8.948, 4.182], [1.408, 4.899, 9.731]]}}, "run_times": ["r²SCAN response to a field in our DFT code, 4 runs (100 to 103 atoms): 27 to 34 s each on one H100."]}